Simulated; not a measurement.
{"material": "amorphous Sb₁₀Ge₇Se₈₃", "family": "selector and phase-change alloys", "design": {"base": "Se", "second": "Sb", "second_percent": 10, "third": "Ge", "third_percent": 7, "fourth": null, "fourth_percent": 0}, "nominal_atomic_percent": {"Ge": 7.0, "Sb": 10.0, "Se": 83.0}, "method": "One cell of this glass, which learned potentials quenched from the melt and DFT then relaxed. One cell's values scatter about the glass's. The melts were cooled under a load, which was chosen to bring six trial glasses near their measured densities. So fast a quench leaves more disorder than a real glass has, and the composition may really crystallise or unmix. VASP then calculated the cells in r²SCAN+rVV10 at one k-point, without spin. A cell counts as relaxed if no force is over 0.15 eV/Å. A learned potential proposes how the ions follow a strain or a field, and directions in which it slides are pinned. That can leave one cell's modulus a fifth too high. The moduli are Voigt's averages, an upper bound. Neighbours are counted within 0.4 Å of the sum of their covalent radii but not across four-membered rings, and their means are over the atoms. The mean bond length averages each kind of bond's median. The formation energy is from the elements' crystals and molecules, whose runs had their own cutoff and k-meshes, with no correction. The electrons' responses are plain r²SCAN's. The spectrum is of independent electrons on a finer mesh, with the empty bands raised by HSE06's shift. Tauc's line is fitted where α is 100,000 to 400,000 per cm. The index is at 1550 nm, from that spectrum alone. The index leaves out the defects' absorption, below the Tauc gap or under 0.25 eV in r²SCAN. A nearly gapless cell's index can be a fifth from the others'.", "check_against_measurements": {"summary": "Against measurements on chalcogenide films and glasses, this method's mean error, and its root-mean-square error in a change, were: density 3% low and 4% (32 cases, and 1 with no value); Young's modulus 14% low and 20% (32 cases); index 7% high and 11% (18 cases); dielectric constant κ 4% high and 24% (8 cases, and 2 with no value); Tauc gap 22% low and 29% (27 cases). Over amorphous materials of all sorts, they were 1% high and 2% for 50 bond lengths, and 1% high and 13% for 53 coordination numbers. Between like materials the Tauc gap did no better than predicting no change. There were too few cases to judge dielectric constant κ. No formation energy or thermal conductivity was compared.", "properties": {"density": {"bar": "met", "least_change_taken_as_resolved": "10%"}, "Young's modulus": {"bar": "missed, with an error in a change of 20%, against a bar of 13% and 44% for predicting no change", "least_change_taken_as_resolved": "22%"}, "refractive index": {"bar": "missed, with an error in a change of 11%, against a bar of 3.5% and 22% for predicting no change", "least_change_taken_as_resolved": "13%"}, "mean bond length": {"bar": "missed, with an error in a change of 2.7% among films, against a bar of 2% and 22% for predicting no change", "least_change_taken_as_resolved": "4%"}, "mean coordination number": {"bar": "missed, with an error in a change of 13% (15% among films), against a bar of 10% and 69% for predicting no change", "least_change_taken_as_resolved": "17%"}}, "failed": {"Tauc gap, between like materials": "an error in a change of 29%, against a bar of 9% and 24% for predicting no change"}}, "atoms_in_the_cell": {"Ge": 7, "Sb": 10, "Se": 83}, "density_g_per_cm3": 4.479, "youngs_modulus_gpa": 14.982, "mean_coordination": 2.28, "mean_bond_length_angstrom": 2.455, "formation_energy_ev_per_atom": -0.026, "bulk_modulus_gpa": 12.707, "shear_modulus_gpa": 5.747, "failures": [], "structure_from_the_learned_potential": {"cubic_cell_side_angstrom": 14.438, "positions_angstrom": {"Ge": [[4.769, 1.191, 9.487], [3.76, 11.548, 6.018], [0.479, 8.433, 9.417], [13.935, 1.78, 2.276], [1.774, 3.197, 0.04], [6.904, 14.073, 1.434], [8.072, 2.215, 3.683]], "Sb": [[4.772, 13.346, 12.848], [3.525, 5.833, 3.371], [9.262, 12.616, 7.806], [0.174, 3.593, 8.754], [4.856, 11.288, 2.381], [0.812, 6.623, 12.461], [2.531, 6.007, 6.95], [3.414, 9.638, 13.188], [4.661, 2.298, 1.65], [11.921, 3.457, 13.949]], "Se": [[0.639, 12.241, 7.592], [7.938, 11.547, 11.349], [8.847, 1.743, 7.346], [2.864, 8.386, 9.923], [12.165, 1.211, 0.863], [13.439, 9.165, 3.792], [2.584, 11.442, 4.04], [12.538, 12.668, 4.711], [13.465, 2.73, 11.657], [6.229, 1.31, 14.291], [8.944, 0.481, 2.323], [9.518, 11.248, 3.951], [11.341, 10.321, 14.085], [2.5, 10.895, 7.963], [9.446, 8.982, 14.325], [6.838, 2.383, 9.947], [1.074, 3.872, 12.283], [11.197, 9.612, 9.47], [0.399, 3.944, 1.812], [9.975, 2.169, 12.715], [0.136, 8.8, 7.09], [14.286, 12.142, 13.601], [2.088, 6.856, 0.595], [6.385, 8.549, 9.878], [8.283, 12.614, 5.322], [14.375, 14.155, 4.98], [1.892, 0.808, 14.421], [5.18, 7.955, 6.085], [4.556, 4.972, 5.665], [3.271, 4.183, 9.163], [12.854, 11.243, 2.884], [11.249, 12.886, 11.59], [1.247, 0.169, 2.199], [10.0, 7.601, 9.045], [0.698, 4.271, 6.3], [5.786, 10.325, 6.123], [0.521, 8.523, 1.054], [3.897, 4.223, 14.42], [7.209, 10.667, 9.272], [2.908, 11.413, 0.633], [13.839, 6.471, 10.076], [9.482, 8.251, 2.131], [5.891, 7.115, 0.603], [4.017, 11.324, 11.349], [12.635, 6.645, 13.307], [12.108, 3.752, 7.821], [7.195, 1.313, 5.752], [10.579, 12.55, 13.771], [14.301, 10.542, 10.394], [2.02, 7.423, 4.635], [6.92, 4.562, 13.045], [5.558, 13.579, 8.508], [13.652, 13.407, 11.863], [3.215, 6.356, 10.991], [6.191, 4.465, 10.852], [6.537, 3.785, 2.747], [4.452, 13.792, 6.401], [11.02, 1.695, 10.692], [6.982, 11.979, 0.464], [12.901, 7.331, 1.107], [10.656, 3.85, 9.621], [9.771, 4.706, 0.794], [1.35, 14.074, 8.934], [3.51, 2.209, 7.787], [8.557, 6.78, 5.056], [9.089, 4.633, 6.031], [12.851, 7.224, 6.53], [6.985, 13.681, 11.388], [11.546, 8.538, 5.12], [13.958, 0.981, 8.383], [9.039, 5.741, 13.301], [3.475, 0.823, 11.427], [10.006, 3.517, 4.222], [5.958, 9.062, 13.779], [10.685, 0.277, 7.171], [7.335, 7.477, 6.924], [13.282, 1.752, 4.559], [7.962, 9.454, 3.421], [0.178, 9.815, 12.628], [5.332, 7.723, 2.83], [5.154, 13.871, 3.022], [8.397, 7.677, 10.746], [11.291, 11.015, 7.597]]}}, "structure_relaxed_by_dft": {"cubic_cell_side_angstrom": 14.534, "positions_angstrom": {"Ge": [[4.903, 1.05, 9.634], [3.894, 11.544, 6.002], [0.399, 8.614, 9.657], [13.952, 1.838, 2.287], [1.666, 3.284, 0.107], [6.999, 14.241, 1.403], [8.038, 2.272, 3.765]], "Sb": [[4.936, 13.466, 12.882], [3.617, 5.666, 3.667], [9.394, 12.77, 7.678], [0.224, 3.481, 8.841], [4.998, 11.391, 2.3], [0.473, 6.506, 12.721], [2.268, 6.011, 7.02], [3.642, 9.882, 13.267], [4.51, 2.115, 1.652], [11.885, 3.252, 13.663]], "Se": [[0.811, 12.457, 7.248], [8.225, 11.718, 11.336], [9.439, 1.816, 7.152], [2.749, 8.313, 10.224], [12.245, 1.277, 0.768], [13.98, 9.46, 4.152], [2.732, 11.515, 4.004], [12.302, 12.8, 4.426], [12.835, 1.987, 11.477], [6.203, 1.365, 14.38], [8.992, 0.641, 2.327], [9.589, 11.243, 3.944], [11.359, 10.248, 14.094], [2.545, 11.019, 7.935], [9.421, 8.94, 14.297], [6.998, 2.124, 10.263], [0.587, 3.847, 12.611], [11.282, 9.805, 9.453], [0.432, 3.972, 2.009], [9.506, 2.404, 13.119], [0.147, 8.943, 7.304], [14.231, 11.903, 13.961], [2.277, 7.145, 0.307], [6.599, 8.688, 9.991], [8.352, 12.717, 5.22], [14.15, 14.234, 5.005], [1.785, 0.868, 14.533], [5.334, 8.05, 6.2], [4.519, 5.063, 6.013], [2.982, 3.995, 9.379], [13.114, 11.238, 2.898], [11.428, 13.013, 11.88], [1.121, 0.171, 2.187], [10.168, 7.734, 9.009], [0.709, 3.998, 6.362], [5.984, 10.401, 6.002], [0.909, 8.888, 1.126], [3.849, 4.131, 0.03], [7.433, 10.766, 9.316], [3.04, 11.65, 0.581], [13.631, 6.832, 10.428], [9.472, 8.234, 2.018], [5.274, 7.135, 0.812], [4.354, 11.402, 11.359], [12.649, 7.087, 14.034], [12.129, 4.062, 7.962], [7.467, 1.432, 5.952], [10.587, 12.509, 13.961], [0.03, 10.783, 10.564], [1.879, 7.248, 4.721], [6.293, 5.218, 12.368], [5.731, 13.618, 8.514], [13.734, 13.557, 12.488], [2.75, 6.206, 11.209], [6.729, 4.445, 10.181], [6.254, 3.632, 2.97], [4.677, 13.803, 6.377], [10.812, 1.591, 10.38], [7.154, 12.14, 0.454], [13.518, 7.579, 1.578], [10.662, 3.89, 9.721], [8.807, 3.922, 0.283], [1.946, 0.016, 7.65], [3.866, 2.332, 7.919], [8.836, 6.928, 5.206], [9.523, 4.76, 5.994], [12.887, 7.379, 6.846], [7.233, 13.84, 11.517], [11.942, 8.53, 5.014], [0.223, 0.926, 9.091], [8.346, 5.739, 13.414], [3.499, 0.699, 11.474], [9.926, 3.747, 3.928], [6.053, 9.1, 14.41], [11.015, 0.089, 6.832], [7.517, 7.598, 7.055], [13.116, 1.743, 4.518], [7.997, 9.49, 3.325], [0.632, 9.974, 12.714], [5.379, 7.589, 3.176], [5.3, 13.953, 3.044], [8.611, 7.686, 10.741], [11.32, 11.027, 7.472]]}}, "run_times": ["melt and quench on a learned NEP in LAMMPS, and an anneal on PET-MAD-S 1.6, 6 runs (100 atoms): 1,189 to 1,244 s each on 4 vCPUs (AMD EPYC).", "r²SCAN+rVV10 relaxation in VASP, 6 runs (100 atoms): 916 to 5,531 s each on 16 vCPUs (AMD EPYC).", "r²SCAN response to a field in VASP, with no result, 3 runs: 84 to 139 s each on 16 vCPUs (AMD EPYC, Intel Xeon).", "r²SCAN+rVV10 elastic constants in VASP, 6 runs (100 atoms): 688 to 1,558 s each on 16 vCPUs (AMD EPYC, Intel Xeon).", "HSE06 levels in VASP, 4 runs (100 atoms): 169 to 1,362 s each on 16 vCPUs (AMD EPYC, Intel Xeon).", "r²SCAN optical spectrum in VASP, 4 runs (100 atoms): 477 to 900 s each on 16 vCPUs (AMD EPYC).", "r²SCAN response to a field in VASP (100 atoms): 1,349 s on 16 vCPUs (Intel Xeon).", "r²SCAN+rVV10 force constants in VASP (100 atoms): 732 s on 16 vCPUs (AMD EPYC)."]}